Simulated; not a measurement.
{"formula": "CsRbZnSn", "space_group": "P2_1/m", "property": "electric field gradients and quadrupole couplings", "method": {"name": "r²SCAN", "program": "dft", "known_error": "In our tests on 74 crystals, 83 quadrupole couplings of various elements lay typically 10% from the measured ones, and within 25% four times in five, though small ones can be far off."}, "notes": ["The gradients are for atoms at rest. Vzz is the tensor's principal value of largest size. A coupling is the size of eQVzz/h, for the isotope's tabulated quadrupole moment Q (Stone, IAEA, INDC(NDS)-0833, 2021).", "Spin–orbit coupling is left out, which can move the gradients at and beside Sn. In our tests it moved some heavy elements' by next to nothing, and Bi's in Bi₂Se₃ by over half."], "caution": "Some of these results are doubtful; see the notes after them.", "structure": {"cell": {"a": 6.786, "b": 6.809, "c": 7.674, "beta": 110.26}, "sites": [["Cs", "2e", 0.454, 0.25, 0.8332], ["Rb", "2e", 0.7987, 0.25, 0.5144], ["Zn", "2a", 0, 0, 0], ["Sn", "2e", 0.1976, 0.25, 0.2521]], "relaxed_in": "r²SCAN", "starting_structure": "a calculated one from the Open Quantum Materials Database"}, "values": {"sites": {"Cs": {"Vzz_1e21_V_per_m2": -4.84, "asymmetry": 0.53, "isotope": "133Cs", "quadrupole_coupling_size_MHz": 0.401, "highest_NQR_line_MHz": 0.084}, "Rb": {"Vzz_1e21_V_per_m2": 1.37, "asymmetry": 0.09, "isotope": "87Rb", "quadrupole_coupling_size_MHz": 4.44, "highest_NQR_line_MHz": 2.22}, "Zn": {"Vzz_1e21_V_per_m2": -13.1, "asymmetry": 0.31, "Vzz_axis": "towards a neighbouring Sn", "isotope": "67Zn", "quadrupole_coupling_size_MHz": 38.6, "highest_NQR_line_MHz": 11.4}, "Sn": {"Vzz_1e21_V_per_m2": -1.9, "asymmetry": 0.88}}}, "ground_state": {"method": "r²SCAN", "program": "dft", "energy_above_hull_meV_per_atom": 0, "magnetic_order": "none"}, "notes_on_the_results": {"notes": ["Where the asymmetry is near 1, Vzz's sign and axis say little.", "The remaining notes are on the crystal's structure and ground state.", "At its size, the gap in r²SCAN is typically 20 to 40% too narrow, by our tests, and can be under half the real one."]}, "run_times": {"this_property": ["r²SCAN single point with electric field gradients (8 atoms, 120 k-points): 27 s on 4 vCPUs (Intel Xeon)."]}}